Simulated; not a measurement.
{"formula": "C8H4F3N", "space_group": "P2_1/c", "property": "point defect", "of": {"defect": "C vacancy", "site": ["C", "4e", 0.2838, 0.5937, 0.037]}, "method": {"name": "r²SCAN+rVV10 supercell at one k-point, searched from several starting structures in PBEsol, corrected for its size, and set against HSE06's band edges", "program": "VASP 6.6.1, with our DFT code for the band edges and the permittivity, and pydefect 0.10.1 for the correction"}, "notes": ["Charges from +2 to −2 were calculated, in a supercell of 128 atoms whose images lie 9.9 Å apart. There, at one mean-value k-point, away from Γ, VASP relaxed ten defect structures with PBEsol, and then, with r²SCAN+rVV10, the best at each charge that the defect held. A relaxation stops, often at its first step in the second functional, once it is predicted to gain under 4 meV more in the first or 8 meV in the second, and that gain is counted. One that runs out of steps may have up to 50 meV left. The size correction (after Kumagai and Oba) uses a static permittivity of 2.7 to 3.2 by axis. Of three sites it is on the one that is lowest at a charge of 0, by 0.00 and 2.31 eV in PBEsol. Its other charges were started only there, and on another site its levels may differ. Of the eight sites that C has, only three were calculated.", "The remaining notes are on the crystal's structure and ground state.", "In a crystal of molecules, the gap in r²SCAN+rVV10 was typically 35 to 45% narrower than by G₀W₀ in our tests."], "caution": "Some of these results are doubtful; see the notes after them.", "values": {"host_band_gap_eV": 4.77, "stable_charges": [0], "further_charges_may_be_stable": true, "transition_levels": [], "formation_energy_with_fermi_level_at_valence_band_top_eV": {"0": 0.72}, "formation_energy_with_fermi_level_in_mid_gap_eV": 0.72, "growth_for_these_energies": {"chemical_potentials_from_elements_at_0_K_eV": {"C": 0.0}, "in_equilibrium_with": ["the phases into which the crystal would decompose, in its place", "elemental C"]}}, "structure": {"cell": {"a": 7.926, "b": 5.893, "c": 15.403, "beta": 109.05}, "sites": [["C", "4e", 0.1589, 0.2392, 0.071], ["C", "4e", 0.1654, 0.1869, 0.4162], ["C", "4e", 0.2034, 0.1166, 0.5075], ["C", "4e", 0.2115, 0.0487, 0.3549], ["C", "4e", 0.2838, 0.5937, 0.037], ["C", "4e", 0.2931, 0.6593, 0.8847], ["C", "4e", 0.3274, 0.7315, 0.9747], ["C", "4e", 0.3415, 0.6936, 0.317], ["H", "4e", 0.0982, 0.1528, 0.894], ["H", "4e", 0.1837, 0.1012, 0.2842], ["H", "4e", 0.3106, 0.6482, 0.1074], ["H", "4e", 0.3877, 0.6049, 0.4966], ["N", "4e", 0.1241, 0.1209, 0.1226], ["F", "4e", 0.1957, 0.6113, 0.2517], ["F", "4e", 0.4359, 0.6915, 0.7728], ["F", "4e", 0.4404, 0.5131, 0.3572]], "relaxed_in": "r²SCAN+rVV10", "starting_structure": "a measured one from the Crystallography Open Database"}, "ground_state": {"method": "r²SCAN+rVV10", "program": "our DFT code", "energy_above_hull_meV_per_atom": 314, "magnetic_order": "none"}, "notes_on_the_results": {"notes": ["Aligned by the mean electrostatic potential, HSE06's valence-band top lies 0.36 eV below r²SCAN+rVV10's, and its conduction-band bottom 0.41 eV above r²SCAN+rVV10's, whose gap is 4.00 eV with the supercell's settings. Unless it is said below, a deep level stays put while those edges move, so its depth changes by that edge's shift.", "At a charge of 0, one H atom nearby moves 2.0 Å, into the empty site, and then has 1 C at 1.10 Å, while one other H atom moves 1.5 Å towards the site, and 3 atoms have between them formed 1 C–H bond of 1.10 Å and 1 C–C bond of 1.51 Å. At a charge of +1, with one unpaired electron and 45% of the atoms' spin on two C and one N, one H atom nearby moves 1.9 Å, into the empty site, and then has 1 C at 1.11 Å, while one other H atom moves 1.5 Å towards the site, and 3 atoms have between them formed 1 C–H bond of 1.11 Å and 1 C–C bond of 1.51 Å.", "By these energies the crystal can't form from F₂, H₂ and N₂ at 1000 K and 1 bar (−1.09 eV for F, −0.71 eV for H and −1.03 eV for N), so, of the growths that its competing phases allow, the one that needs the least of those gases is taken, whether or not it is the best. These energies put the crystal 313 meV per atom above its competing phases of other formulas, so it is taken as level with them, which narrows the chemical potentials' range or fixes them.", "At a charge of +1 the defect can capture an electron from the conduction-band bottom, which frees 4.60 eV. Its luminescence isn't settled, since its level (+1/0) turns on whether one of its orbitals moves with a band edge, which is in doubt, so these numbers are only for information. The atoms then move, by 0.9 amu^½ Å in mass-weighted distance, and give 0.18 eV to phonons, so the emission peaks at 4.42 eV. Of that relaxation, 0.08 eV is the correction for the cell's size, mostly for the ions' polarisation beyond it. The motion and its forces are only those within the cell. By the forces that set off that motion, the phonons' mean energy is 148 meV, and so the Huang–Rhys factor is 1.2. That makes the band 0.38 eV wide at half its height in the cold, and 0.38 eV at 300 K. The two states' parabolas cross 27.9 eV up, which is the classical barrier to capture without light. Any error in HSE06's gap passes into these energies.", "The energy at a charge of +1 turns on whether one of its orbitals shifts with a band edge from r²SCAN to HSE06, so neither that nor its levels are settled. Whether a charge more positive than 0 is stable isn't known, since that turns on an energy that this method can't give.", "These numbers aren't settled, and are only for information. With the Fermi level at the valence-band top, the formation energy came out at 1.89 eV at a charge of +2 and 0.54 eV at +1. Counted from the valence-band top, the runs put the level (+1/0) at 0.17 eV.", "No growth is in equilibrium with so unstable a crystal. Its own atoms' chemical potentials are on average 0.31 eV higher than those that are used, and one element's may be many times that, which would shift the formation energies, but not the levels.", "Only the nearest neighbours are listed, so longer bonds may be left out. HSE06 often makes so wide a gap too narrow, by a few tenths of an eV or, in the widest, by over 2 eV, so levels may lie further from one edge or both than is given, and one just inside the true gap may be missed. The edges' error also passes into the formation energies of charged states, and of those with a shallow or localised carrier.", "The remaining notes are on the crystal's structure and ground state.", "Its volume ends 7% smaller than in the measured structure from which it began. The calculation leaves out thermal and zero-point expansion."], "on_the_method": {"known_error": "This sort of defect wasn't checked systematically, but donors' levels deeper than 0.1 eV were 0.4 eV from measured ones on average, and anion vacancies' 0.6 eV; formation energies were 0.5 eV off for Schottky and Frenkel pairs, nearly all in halides, and a like calculation of neutral oxygen vacancies was 0.8 eV off."}}, "run_times": {"this_property": ["Our DFT code, r²SCAN single point, 2 runs (64 atoms): 9 s (18 k-points) and 19 s (60 k-points) on 16 vCPUs (AMD EPYC).", "Our DFT code, r²SCAN single point with band energies, 4 runs (64 atoms): from 13 s (32 k-points, bands at 4 k-points) to 37 s (18 k-points, bands at 89 k-points) on 16 vCPUs (AMD EPYC), summing to 1.7 min.", "Our DFT code, HSE06 single point with band energies (64 atoms, 8 k-points, bands at 2 k-points): 3.9 min on 16 vCPUs (AMD EPYC).", "Our DFT code, r²SCAN DFPT Γ-point phonons, permittivity and Born charges with their ground state (64 atoms, 18 k-points, further k-points of its own for the field's response): 2.9 min on 16 vCPUs (AMD EPYC).", "pydefect, finite-size charge corrections, 10 runs: 2 to 3 s each on 4 vCPUs, summing to 26 s.", "Its runs, timed or not, include those on the perfect crystal, and any on an element, but not those behind its hull of competing phases."]}}